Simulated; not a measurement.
{"formula": "Ca2NiRh3Sn4", "space_group": "P-4m2", "property": "plasma frequency and Fermi velocity", "method": {"name": "r²SCAN", "program": "The DFT code and BoltzTraP2 26.3.1", "known_error": "In our tests on 28 metals, its plasma frequencies missed the measured ones by 13% in the median and were mostly too high, most of all in the magnets Fe and FeSn, at 1.7 and 2.6 times the measured."}, "notes": ["BoltzTraP2 interpolated the bands from 252 irreducible k-points. The sums over the Fermi surface are at 300 K, without spin–orbit coupling. The plasma frequency is Drude's, unscreened. All electrons are taken to have one mean free path λ, which isn't calculated. Correlations that make electrons heavier are left out."], "structure": {"cell": {"a": 4.477, "c": 10.535}, "sites": [["Ca", "2g", 0, 0.5, 0.2399], ["Ni", "1a", 0, 0, 0], ["Rh", "1b", 0.5, 0.5, 0], ["Rh", "2g", 0, 0.5, 0.6334], ["Sn", "1c", 0.5, 0.5, 0.5], ["Sn", "1d", 0, 0, 0.5], ["Sn", "2g", 0, 0.5, 0.8792]], "relaxed_in": "r²SCAN", "starting_structure": "a calculated one from the Alexandria database"}, "values": {"plasma_frequency_eV": 4.02, "rms_fermi_velocity_1e5_m_per_s": 4.37, "resistivity_times_mean_free_path_1e-16_ohm_m2": 14.2, "lowest_plasma_frequency_eV": 2.89, "highest_plasma_frequency_eV": 4.48, "resistivity_times_mean_free_path_along_best_axis_1e-16_ohm_m2": 11.3, "resistivity_times_mean_free_path_along_worst_axis_1e-16_ohm_m2": 28.2}, "ground_state": {"method": "r²SCAN", "program": "dft", "energy_above_hull_meV_per_atom": 51, "magnetic_order": "none"}, "notes_on_the_results": {"notes": ["The plasma frequency is 4.48 eV in the ab plane and 2.89 along c, with a root mean square of 4.02. On their own k-mesh, these sums have 0.68 states per eV and atom at the Fermi level.", "The resistivity times λ is 11.3 × 10⁻¹⁶ Ω m² in the ab plane and 28.2 along c, with a harmonic mean of 14.2."]}, "run_times": {"this_property": ["r²SCAN single point with band energies (10 atoms, 200 k-points, bands at 50 k-points): 29 s on 4 vCPUs (AMD EPYC).", "r²SCAN single point with band energies, 4 runs (10 atoms, 200 k-points): from 17 s (bands at 105 k-points) to 30 s (bands at 320 k-points) on 16 vCPUs (AMD EPYC), summing to 99 s.", "BoltzTraP2, band interpolation and Boltzmann transport, 3 runs (10 atoms, 9 bands): from 6 s (50 irreducible k-points) to 7 s (105 irreducible k-points) on 4 vCPUs (AMD EPYC), summing to 19 s.", "Together these used 30 vCPU-minutes."]}}